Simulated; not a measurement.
{"formula": "CsCuMnBr6", "space_group": "P1", "property": "magnetic ground state among collinear orders", "method": {"name": "r²SCAN+U+rVV10 (U = 3 eV on Cu and 1.7 eV on Mn)", "program": "dft", "known_error": "On oxides and halides with a U in our tests, it told rightly whether a magnet has a net moment or is an antiferromagnet in 158 of 184, missed measured ordered moments by 0.3 μB on average, and gave an order to 10 of 11 that really have none. Its competing phases and elements may have used any of our builds. Put on one zero, their energies agreed within 0.13 meV per atom in nine of ten, but about one magnetic run in fifty ended in another state."}, "notes": ["The moments are spins alone, and a site's is that within a sphere whose radius is about 0.4 of its atom's shortest bond.", "A label such as Br1 counts that element's sites, in the structure's order.", "In our tests on five chlorides and bromides, the gap in r²SCAN with a U was up to 1.5 eV too narrow.", "Where Cu is beyond divalent, the gap and the moments can be false: r²SCAN with a U gave both to LaCuO₃, whose films are paramagnetic metals (Wang et al., arXiv:2504.07369, 2025)."], "caution": "Some of these results are doubtful; see the notes after them.", "values": {"magnetic_order": "ferrimagnetic", "kind_of_order_is_decided_in_this_method": false, "net_moment_μB_per_formula_unit": 3.0, "magnetisation_T": 0.13, "site_moments_μB": {"Cu": -0.44, "Mn": 3.96, "Br1": -0.07, "Br2": -0.14, "Br3": -0.09, "Br4": -0.09, "Br5": -0.07, "Br6": -0.14}, "list_of_orders": [{"order": "the ground state's order (spins opposed in all of the Cu–Mn pairs at 3.62 Å, all at 3.72 Å, all at 5.19 Å and all at 6.49 Å)", "energy_meV_per_magnetic_atom": -42}, {"order": "spins opposed in all of the Cu–Mn pairs at 3.62 Å, none at 3.72 Å, all at 5.19 Å and all at 6.49 Å", "energy_meV_per_magnetic_atom": -42}, {"order": "spins opposed in none of the Cu–Mn pairs at 3.62 Å, none at 3.72 Å, all at 5.19 Å and none at 6.49 Å", "energy_meV_per_magnetic_atom": -41}, {"order": "spins opposed in all of the Cu–Mn pairs at 3.62 Å, all at 3.72 Å, all at 5.19 Å and none at 6.49 Å", "energy_meV_per_magnetic_atom": -40}, {"order": "parallel spins", "energy_meV_per_magnetic_atom": 0}]}, "structure": {"cell": {"a": 6.415, "b": 6.699, "c": 6.641, "alpha": 94.02, "beta": 102.01, "gamma": 103.96}, "sites": [["Cs", "1a", 0, 0, 0], ["Cu", "1a", 0.8713, 0.4346, 0.2764], ["Mn", "1a", 0.4636, 0.5355, 0.5451], ["Br", "1a", 0.2106, 0.5817, 0.1775], ["Br", "1a", 0.5462, 0.2231, 0.3728], ["Br", "1a", 0.4154, 0.8343, 0.7412], ["Br", "1a", 0.6645, 0.4056, -0.0836], ["Br", "1a", 0.8011, 0.7561, 0.4684], ["Br", "1a", 1.1028, 0.3112, 0.5755]], "relaxed_in": "r²SCAN+U+rVV10 (U = 3 eV on Cu and 1.7 eV on Mn)", "starting_structure": "a calculated one from the Alexandria database"}, "ground_state": {"method": "r²SCAN+U+rVV10", "program": "dft", "energy_above_hull_meV_per_atom": 77}, "notes_on_the_results": {"notes": ["By their coarse meshes of k-points, the list's energies can be several meV off.", "The crystal's relaxation moved far from the starting structure.", "The magnetic order is undecided, since the lowest states are too close to rank with confidence. One of them has opposed spins and no net moment, and the values are for another. Spins are opposed in all of the Cu–Mn pairs at 3.62 Å and in all at 3.72 Å. The pairs that Br bridges at over 140° are Cu–Br–Mn at 5.19 Å (158°), all opposed.", "This is the lowest state found from 32 collinear starts. The list's distances and energies, per Cu or Mn atom, are from rougher runs with fewer k-points, on one structure close to the final one. With the two compared states relaxed and with the full k-points, this state lies 29 meV per Cu or Mn atom below parallel spins. The gap depends on the order: in r²SCAN+U+rVV10 and on the same k-points, another state, with opposed spins and no net moment, has a gap that is 0.13 eV wider. The list leaves out further states, from −35 up.", "The electrons with a U may settle in several states, and this is the lowest that a search found in this cell."]}}